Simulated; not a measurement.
{"formula": "K2Na2Sb2F10·3H2O", "space_group": "Cmcm", "property": "effective masses", "method": {"name": "r²SCAN without spin–orbit coupling or phonons, as the bare bands' conductivity masses, averaged over each edge's carriers at 300 K", "program": "The DFT code and BoltzTraP2 26.3.1", "known_error": "We have no test on bands as narrow as its holes', whose masses depend strongly on the functional, and whose real carriers often hop as small polarons, while in our tests the electrons' masses of 12 semiconductors were 8% off HSE06's."}, "notes": ["A carrier's mass is the harmonic mean over directions.", "The distance to the next band is the least at one k-point, among the states within 0.1 eV of the edge.", "Spin–orbit coupling on its heavy atoms can change the masses markedly.", "Coordinates of k are in the reciprocal axes of the conventional cell.", "The remaining notes are on the crystal's structure and ground state.", "The gap in r²SCAN is typically 20 to 30% too narrow, by our tests."], "caution": "Some of these results are doubtful; see the notes after them.", "structure": {"cell": {"a": 8.488, "b": 8.591, "c": 17.304}, "sites": [["K", "8e", 0.2379, 0, 0], ["Na", "8f", 0, 0.2598, 0.1164], ["Sb", "8f", 0, 0.259, 0.6319], ["O", "4c", 0, 0.3223, 0.25], ["O", "8g", 0.2376, 0.0152, 0.25], ["H", "8g", 0.0923, 0.3906, 0.25], ["H", "16h", 0.169, 0.0268, 0.2056], ["F", "8f", 0, 0.0055, 0.6282], ["F", "8f", 0, 0.2149, 0.5185], ["F", "8f", 0, 0.4826, 0.5893], ["F", "16h", 0.2384, 0.2527, 0.6033]], "relaxed_in": "r²SCAN", "starting_structure": "a calculated one from the Materials Cloud three-dimensional crystals database, as copied in the data set Massive Atomic Diversity"}, "values": {"electron_mass_mₑ": 1.4, "electron_masses_by_direction_mₑ": {"along b": 0.94, "along a": 1.5, "along c": 2.4}, "electron_density_of_states_mass_mₑ": 2.2, "effective_density_of_conduction_states_at_300_K_per_cm3": 8.4e+19, "conduction_bottom_at": "zone-boundary point k = (0.5, 0.5, 0)", "distance_to_the_next_conduction_band_eV": 0.0, "hole_mass_mₑ": 9.0, "hole_masses_by_direction_mₑ": {"along b": 8.8, "along c": 8.8, "along a": 9.5}, "hole_density_of_states_mass_mₑ": 11, "effective_density_of_valence_states_at_300_K_per_cm3": 9.7e+20, "valence_top_at": "zone-boundary point k = (0, 1, 0)", "distance_to_the_next_valence_band_eV": 0.0}, "ground_state": {"method": "r²SCAN", "program": "dft", "energy_above_hull_meV_per_atom": 0, "magnetic_order": "none"}, "notes_on_the_results": {"notes": ["Two bands meet at the valence top, to within 5 meV.", "A check of the slopes at some points suggests that the interpolation makes the holes about 7% too light."]}, "run_times": {"this_property": ["r²SCAN single point with band energies, 6 runs (50 atoms, 16 k-points): from 12 s (bands at 27 k-points) to 3.3 min (bands at 320 k-points) on 16 vCPUs, summing to 6.2 min.", "r²SCAN single point with band energies (50 atoms, 16 k-points, bands at 1 k-point): 27 s on 4 vCPUs (Intel Xeon).", "BoltzTraP2, band interpolation and Boltzmann transport (50 atoms, 7 bands, 441 irreducible k-points): 8 s on 4 vCPUs (Intel Xeon).", "Together these used 1.7 vCPU-hours."]}}